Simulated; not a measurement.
{"formula": "CsTbCdCl6", "space_group": "P312", "property": "effective masses", "method": {"name": "r²SCAN+rVV10 without spin–orbit coupling or phonons, as the bare bands' conductivity masses, averaged over each edge's carriers at 300 K", "program": "Our DFT code and BoltzTraP2 26.3.1"}, "notes": ["A carrier's mass is the harmonic mean over directions.", "The distance to the next band is the least at one k-point, among the states within 0.1 eV of the edge.", "Real 4f levels, which are left out, can lie within the gap, and then take the place of a band edge.", "The remaining notes are on the crystal's structure and ground state.", "Tb is calculated as trivalent, with its 4f electrons held in the core, so their moment and levels are left out. Its PAW file is pslibrary's, regenerated with an added f projector that was set by agreement with VASP.", "The gap in r²SCAN+rVV10 is usually too narrow, but the 4f levels that are left out, above all Pr's and Tb's, can really lie inside a wide gap, and make the real one narrower still."], "caution": "Some of these results are doubtful; see the notes after them.", "structure": {"cell": {"a": 6.869, "c": 7.569}, "sites": [["Cs", "1a", 0, 0, 0], ["Tb", "1d", "1/3", "2/3", 0.5], ["Cd", "1f", "2/3", "1/3", 0.5], ["Cl", "6l", -0.0022, 0.3757, 0.2978]], "relaxed_in": "r²SCAN+rVV10", "starting_structure": "a calculated one from the Alexandria database"}, "values": {"electron_mass_mₑ": 0.85, "electron_masses_by_direction_mₑ": {"in the ab plane": 0.7, "along c": 1.4}, "electron_density_of_states_mass_mₑ": 0.83, "effective_density_of_conduction_states_at_300_K_per_cm3": 1.9e+19, "conduction_bottom_at": "Γ", "distance_to_the_next_conduction_band_eV": 1.09, "hole_mass_mₑ": 11, "hole_masses_by_direction_mₑ": {"in the ab plane": 9.8, "along c": 14}, "hole_density_of_states_mass_mₑ": 14, "effective_density_of_valence_states_at_300_K_per_cm3": 1.3e+21, "valence_top_at": "Γ", "distance_to_the_next_valence_band_eV": 0.0}, "ground_state": {"method": "r²SCAN+rVV10", "program": "our DFT code", "energy_above_hull_meV_per_atom": 49, "magnetic_order_without_4f_moments": "none"}, "notes_on_the_results": {"on_the_method": {"known_error": "We have no test on bands as narrow as its holes', whose masses depend strongly on the functional, and whose real carriers often hop as small polarons."}}, "run_times": {"this_property": ["Our DFT code, r²SCAN+rVV10 single point with band energies, 3 runs (9 atoms, 48 k-points): from 16 s (bands at 1 k-point) to 21 s (bands at 41 k-points) on 4 vCPUs (Intel Xeon), summing to 56 s.", "Our DFT code, r²SCAN+rVV10 single point with band energies, 3 runs (9 atoms, 48 k-points): from 18 s (bands at 137 k-points) to 33 s (bands at 320 k-points) on 16 vCPUs (Intel Xeon), summing to 76 s.", "BoltzTraP2, band interpolation and Boltzmann transport (9 atoms, 9 bands, 187 irreducible k-points): 5 s on 4 vCPUs (AMD EPYC).", "Together these used 24 vCPU-minutes."]}}